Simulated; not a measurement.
{"formula": "C24H38N8O8", "space_group": "P-1", "property": "band gap", "method": {"name": "HSE06, without phonons or spin–orbit coupling, but for the values that name the coupling", "program": "dft", "known_error": ""}, "notes": ["HSE06's band edges were sought on its k-mesh, at points where the ground state's bands lie at or near their edges, and where its own levels pointed to a narrower gap. So a place that symmetry doesn't fix is usually taken from those bands, and is only rough.", "Coordinates of k are in the reciprocal axes of the conventional cell."], "structure": {"cell": {"a": 6.511, "b": 10.275, "c": 11.253, "alpha": 70.76, "beta": 77.26, "gamma": 77.07}, "sites": [["C", "2i", 0.0087, 0.0614, 0.3684], ["C", "2i", 0.016, 0.1323, 0.2278], ["C", "2i", 0.1758, 0.9871, 0.5567], ["C", "2i", 0.1844, 0.0479, 0.4263], ["C", "2i", 0.1719, 0.8247, 0.1557], ["C", "2i", 0.2066, 0.6808, 0.1468], ["C", "2i", 0.2414, 0.6508, 0.5351], ["C", "2i", 0.2594, 0.5966, 0.6615], ["C", "2i", 0.2354, 0.5039, 0.0701], ["C", "2i", 0.2558, 0.4509, 0.1956], ["C", "2i", 0.2604, 0.4276, 0.5813], ["C", "2i", 0.2623, 0.2857, 0.575], ["H", "2i", 0.001, 0.8656, 0.1699], ["H", "2i", 0.0999, 0.2645, 0.5902], ["H", "2i", 0.1792, 0.7209, 0.9547], ["H", "2i", 0.2303, 0.7584, 0.4771], ["H", "2i", 0.2476, 0.8929, 0.0682], ["H", "2i", 0.2664, 0.6451, 0.7317], ["H", "2i", 0.2541, 0.2137, 0.9983], ["H", "2i", 0.2422, 0.4521, 0], ["H", "2i", 0.2417, 0.5559, 0.3388], ["H", "2i", 0.2406, 0.8261, 0.2351], ["H", "2i", 0.2832, 0.3802, 0.7759], ["H", "2i", 0.2786, 0.3443, 0.2547], ["H", "2i", 0.3117, 0.9766, 0.602], ["H", "2i", 0.3271, 0.0857, 0.3676], ["H", "2i", 0.3546, 0.1491, 0.8858], ["H", "2i", 0.3479, 0.2056, 0.6465], ["H", "2i", 0.3267, 0.9501, 0.8195], ["H", "2i", 0.3391, 0.277, 0.481], ["H", "2i", 0.4369, 0.0552, 0.1703], ["O", "2i", 0.1561, 0.8415, 0.8167], ["O", "2i", 0.1906, 0.1648, 0.1627], ["O", "2i", 0.3136, 0.2375, 0.9072], ["O", "2i", 0.4244, 1.0061, 0.826], ["N", "2i", 0.2054, 0.647, 0.0421], ["N", "2i", 0.2425, 0.5449, 0.4859], ["N", "2i", 0.238, 0.5625, 0.2411], ["N", "2i", 0.2713, 0.455, 0.6889]], "relaxed_in": "r²SCAN+rVV10", "starting_structure": "a measured one from the Crystallography Open Database"}, "values": {"band_gap_eV": 3.42, "gap_type": "indirect", "valence_top_at": "zone-boundary point k = (0.5, 0.5, 0.5)", "conduction_bottom_at": "zone-boundary point k = (0, 0, 0.5)", "least_direct_gap_eV": 3.51, "least_direct_gap_at": "near k = (0.22, 0.29, −0.02)", "band_gap_with_spin_orbit_eV": 3.42}, "ground_state": {"method": "r²SCAN+rVV10", "program": "dft", "energy_above_hull_meV_per_atom": 127, "band_gap_eV": 2.65, "magnetic_order": "none"}, "notes_on_the_results": {"notes": ["Spin–orbit coupling doesn't change the gap in r²SCAN on this structure, and so is taken not to change HSE06's.", "The remaining notes are on the crystal's structure and ground state.", "Its volume ends 8% smaller than in the measured structure from which it began. The calculation leaves out thermal and zero-point expansion."]}, "run_times": {"this_property": ["HSE06 single point with band energies (78 atoms, 18 k-points, bands at 7 k-points): 47 s on 32 vCPUs (AMD EPYC).", "r²SCAN single point, 2 runs (78 atoms): 8 s (18 k-points) and 24 s (72 k-points) on 16 vCPUs (AMD EPYC).", "r²SCAN single point with band energies, 2 runs (78 atoms, 18 k-points): 22 s (bands at 59 k-points) and 23 s (bands at 66 k-points) on 16 vCPUs (AMD EPYC).", "r²SCAN+SOC single point with band energies (78 atoms, 18 k-points, with a search for the band edges over many further k-points): 34 s on 16 vCPUs (AMD EPYC).", "Together these used 55 vCPU-minutes.", "Of these, the runs added for a study of the band edges with spin–orbit coupling (methods run: r²SCAN, r²SCAN+SOC) used 30 vCPU-minutes.", "A calculation may also rest on runs that weren't added for it."]}}